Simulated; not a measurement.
{"material": "amorphous SiO₂/largely crystalline HfO₂ with an oxide layer of 50% B and 50% Dy", "family": "dipole layers between amorphous silica and largely crystalline hafnia", "design": {"dopant": "B", "codopant": "Dy", "share": 50}, "added_cations_1e14_per_cm2": {"B": 3.63, "Dy": 3.63}, "method": "Learned potentials made this structure. NEP89 quenched the two films, and PET-MAD relaxed them, and then, with every mass set to 25 u, melted the middle of the stack at 5000 K, held it at 3200 K for 4.5 ps, cooled it to 1400 K in 9 ps and then to 100 K, and relaxed it. r²SCAN in our DFT code at 500 eV (PAW, Γ point, dipole correction) then relaxed it for up to 12 steps, towards 0.12 eV/Å. Atoms tagged 0 stayed where the potentials put them, and those tagged 2 moved as one body. The undoped stacks' and crystalline oxides' values were calculated beforehand in our DFT code, with the same PAW files. A threshold shift is the vacuum step of a blank, which is the same stack with a layer of HfO₂, less this stack's. The learned potential is poor for open 4f shells, so it melted Y in place of Dy, and only the DFT relaxation tells the two apart. There Dy is trivalent, with its 4f electrons held in the core, so their levels are left out of the gap.", "check_against_measurements": "This method missed its check: for six elements, differences between mean shifts were 0.32 V off, where 0.25 was allowed and predicting no change gives 0.44. That supports a large change's direction, and not its size. The other quantities are unchecked. No measured shift was compared for B. Measured with Dy alone, in other stacks: about −0.25 V from a 1 nm cap, of which an unknown share reached the interface (Van Elshocht et al., Journal of Vacuum Science and Technology B 27, 209, 2009).", "limits": "There is no silicon channel, gate metal or fixed charge, and the layer was put at the interface by hand. The potentials have no explicit long-range electrostatics. PET-MAD's energies favour large dipoles more than r²SCAN's do, so it probably exaggerates differences between layers. The slab's free faces can set its gap. The melt's height is fixed by an assumed volume for each oxide, which the added thickness mostly repeats.", "note": "This is one small glass. Its step scatters from glass to glass by 0.6 to 1.2 V, depending on the layer, so only the mean of many is a prediction. A state's shares are as our DFT code divides it among the atoms, and another division would give other shares.", "caution": "Some of these results are doubtful; see the notes after them.", "zero_of_the_shifts": "The blank only adds HfO₂ to HfO₂, which should shift nothing, yet its vacuum step lies 0.26 ± 0.05 V from that of the stack with no layer, for an unknown cause. So the zero of these shifts is unsure by about that much, and those from the blank were mostly more negative than the measured ones.", "threshold_shift_of_all_cells_V": {"mean": -0.361, "standard_error": 0.077, "cells": 128, "mean_from_the_stack_with_no_layer": -0.097}, "r2SCAN": {"vacuum_step_hafnia_less_silica_eV": -2.192, "slab_gap_eV": 3.621, "highest_filled_state_shares": {"Si": 0.03, "O": 0.94, "Hf": 0.0, "B": 0.0, "Dy": 0.02}, "lowest_empty_state_shares": {"Si": 0.0, "O": 0.4, "Hf": 0.6, "B": 0.0, "Dy": 0.0}, "threshold_shift_V": 0.34, "largest_force_left_eV_per_angstrom": 0.081, "dopants": {"B": {"effective_coordination_number": 2.98, "oxygen_bond_angstrom": 1.373, "share_of_its_oxygens_on_Si": 0.17, "share_of_its_oxygens_on_Hf": 0.67}, "Dy": {"effective_coordination_number": 5.69, "oxygen_bond_angstrom": 2.268, "share_of_its_oxygens_on_Si": 0.55, "share_of_its_oxygens_on_Hf": 0.45}}, "Si_O_Si_bridges": 42, "oxygens_on_one_Si": 13, "O_O_bonds": 0}, "structure_from_the_learned_potentials": {"cell_angstrom": [10.5, 10.5, 29.0], "elements": "Si Si Si O O O O O Si O O O O O O O O O Si O Si O O O Si O O O O O Si O Si O O Si Si O Si Si Si O O O Si O O O Si O O Si O Si Si O O O O O O O O Si O O O Si Si O Si Si Hf O O Hf Hf O Hf O O O O O O Hf O Hf O Hf Hf O O Hf Hf O O O O Hf O O Hf O O O O Hf Hf Hf O Hf O O O O O Hf O O O O O Hf O Hf Hf O Hf O O O Hf O Hf O O O O O Hf O O O O O O O O B B Dy O Dy Dy O B O Dy O B O O O", "tags": "10100011001001011011010010101011010110001111011001101101000110010101100012212221222112122222121212221112112111221111212111212122111122222121112111111111111111111111", "positions_angstrom": [[5.055, 9.575, 10.708], [5.356, 6.507, 5.916], [3.378, 3.256, 10.909], [4.18, 5.397, 5.755], [1.628, 4.806, 5.684], [1.114, 8.47, 7.85], [3.923, 3.777, 12.43], [9.132, 5.486, 14.218], [8.049, 5.33, 6.128], [6.78, 2.412, 8.581], [2.729, 1.841, 11.924], [6.089, 2.103, 6.064], [2.906, 4.525, 7.98], [6.69, 5.914, 15.755], [0.042, 10.028, 6.052], [7.81, 3.404, 11.442], [10.221, 4.209, 12.144], [6.75, 5.894, 5.323], [2.822, 5.593, 9.214], [4.14, 5.108, 14.903], [1.043, 8.726, 6.258], [5.329, 8.202, 9.862], [2.514, 9.02, 5.699], [9.442, 9.755, 8.384], [0.799, 1.961, 9.453], [4.476, 9.098, 7.602], [5.458, 9.366, 12.214], [7.927, 3.803, 6.636], [3.492, 10.073, 10.665], [8.487, 1.21, 6.833], [9.226, 3.828, 10.857], [2.111, 2.889, 9.783], [0.017, 8.71, 9.008], [0.04, 6.774, 12.257], [3.513, 2.834, 6.042], [2.256, 0.386, 11.318], [8.869, 8.297, 16.954], [0.571, 7.324, 5.598], [4.574, 1.642, 6.416], [4.758, 7.742, 8.436], [7.537, 5.81, 14.245], [1.107, 0.561, 10.21], [4.829, 2.482, 10.433], [9.001, 9.692, 17.724], [0.358, 5.767, 6.037], [9.977, 2.628, 10.073], [0.89, 8.553, 10.432], [5.62, 6.753, 7.499], [9.351, 6.058, 8.562], [1.481, 6.022, 10.072], [9.055, 5.006, 9.744], [4.083, 9.208, 6.022], [3.704, 4.791, 10.288], [1.266, 7.167, 11.231], [9.804, 0.37, 7.256], [9.519, 7.468, 9.27], [4.896, 7.964, 5.297], [0.142, 5.61, 7.658], [4.504, 1.344, 8.02], [5.957, 0.245, 9.975], [2.546, 0.527, 14.67], [0.369, 1.413, 7.96], [4.37, 0.25, 5.598], [10.421, 5.44, 13.186], [9.456, 5.36, 5.301], [2.574, 7.145, 12.263], [3.315, 7.041, 8.603], [5.633, 4.631, 15.396], [5.523, 1.613, 9.235], [8.207, 6.273, 7.448], [3.06, 4.377, 6.356], [7.349, 2.369, 7.045], [3.663, 9.49, 15.722], [9.869, 5.231, 23.647], [6.372, 8.038, 23.702], [8.183, 10.291, 19.493], [1.122, 9.189, 23.271], [9.871, 10.481, 23.648], [8.12, 3.939, 23.276], [7.19, 7.033, 13.332], [1.121, 7.719, 21.881], [1.119, 5.195, 21.689], [2.87, 5.232, 23.642], [1.55, 10.173, 12.598], [1.122, 0.794, 18.022], [2.871, 1.356, 22.172], [9.894, 1.142, 20.014], [8.123, 9.188, 23.275], [6.368, 2.789, 23.703], [6.37, 1.352, 22.178], [1.12, 3.939, 23.27], [8.118, 2.468, 21.889], [6.691, 4.164, 19.154], [2.872, 6.606, 22.172], [8.186, 5.625, 19.504], [4.629, 10.445, 21.69], [6.428, 9.209, 19.079], [2.872, 8.042, 23.698], [4.626, 5.196, 21.691], [4.621, 3.939, 23.273], [1.028, 8.274, 18.138], [2.804, 6.055, 19.936], [0.937, 9.955, 19.635], [8.121, 7.718, 21.886], [8.298, 7.046, 17.947], [4.549, 1.0, 17.892], [8.12, 5.192, 21.692], [2.917, 7.431, 18.386], [2.888, 6.741, 14.167], [2.785, 2.071, 18.293], [4.623, 7.72, 21.884], [9.868, 1.353, 22.175], [2.182, 7.462, 16.331], [1.336, 3.104, 19.249], [5.311, 10.498, 15.275], [6.375, 6.485, 20.045], [8.12, 10.443, 21.693], [6.137, 2.443, 18.243], [6.37, 5.229, 23.65], [9.742, 9.14, 20.086], [4.55, 6.24, 17.97], [1.385, 5.246, 17.629], [1.119, 10.445, 21.688], [9.989, 2.29, 18.298], [9.874, 8.041, 23.698], [4.651, 10.199, 19.519], [4.624, 9.189, 23.273], [1.118, 2.468, 21.881], [0.878, 4.994, 19.587], [0.094, 3.401, 16.719], [6.246, 1.141, 19.993], [9.966, 6.374, 20.09], [6.372, 6.603, 22.176], [4.621, 2.47, 21.883], [9.87, 6.604, 22.174], [6.371, 10.479, 23.651], [2.872, 10.482, 23.641], [9.487, 4.078, 19.157], [2.869, 2.792, 23.696], [2.916, 8.913, 19.766], [4.854, 5.111, 19.6], [2.949, 0.991, 20.035], [9.871, 2.791, 23.7], [6.724, 0.958, 13.661], [10.254, 7.861, 16.165], [2.434, 3.296, 16.556], [6.61, 4.402, 14.008], [4.258, 3.341, 18.991], [2.217, 8.783, 14.365], [0.934, 7.866, 16.817], [5.654, 1.092, 14.473], [6.548, 8.983, 13.926], [8.043, 1.673, 18.117], [2.883, 2.956, 14.134], [6.145, 7.637, 17.384], [7.63, 8.474, 15.917], [1.293, 4.031, 16.909], [4.196, 8.894, 17.6], [6.074, 2.835, 12.44], [4.866, 2.199, 14.394], [2.046, 10.04, 13.831], [5.807, 3.522, 16.541], [4.592, 7.947, 14.912], [1.353, 5.296, 14.038]]}, "structure_after_r2SCAN": {"cell_angstrom": [10.5, 10.5, 29.0], "elements": "Si Si Si O O O O O Si O O O O O O O O O Si O Si O O O Si O O O O O Si O Si O O Si Si O Si Si Si O O O Si O O O Si O O Si O Si Si O O O O O O O O Si O O O Si Si O Si Si Hf O O Hf Hf O Hf O O O O O O Hf O Hf O Hf Hf O O Hf Hf O O O O Hf O O Hf O O O O Hf Hf Hf O Hf O O O O O Hf O O O O O Hf O Hf Hf O Hf O O O Hf O Hf O O O O O Hf O O O O O O O O B B Dy O Dy Dy O B O Dy O B O O O", "tags": "10100011001001011011010010101011010110001111011001101101000110010101100012212221222112122222121212221112112111221111212111212122111122222121112111111111111111111111", "positions_angstrom": [[4.964, 9.584, 10.705], [5.356, 6.507, 5.916], [3.352, 3.276, 10.848], [4.18, 5.397, 5.755], [1.628, 4.806, 5.684], [1.114, 8.47, 7.85], [3.929, 3.761, 12.352], [9.128, 5.338, 14.084], [8.049, 5.33, 6.128], [6.78, 2.412, 8.581], [2.731, 1.807, 11.883], [6.089, 2.103, 6.064], [2.906, 4.525, 7.98], [6.708, 5.691, 15.58], [0.042, 10.028, 6.052], [7.842, 3.435, 11.426], [10.305, 4.184, 12.023], [6.75, 5.894, 5.323], [2.792, 5.609, 9.195], [4.156, 5.013, 14.757], [1.043, 8.726, 6.258], [5.323, 8.231, 9.86], [2.514, 9.02, 5.699], [9.442, 9.755, 8.384], [0.76, 1.96, 9.451], [4.476, 9.098, 7.602], [5.214, 9.341, 12.245], [7.927, 3.803, 6.636], [3.42, 10.09, 10.53], [8.487, 1.21, 6.833], [9.237, 3.832, 10.806], [2.061, 2.895, 9.783], [0.017, 8.71, 9.008], [0.015, 6.767, 12.232], [3.513, 2.834, 6.042], [2.223, 0.361, 11.298], [8.777, 8.044, 16.698], [0.571, 7.324, 5.598], [4.574, 1.642, 6.416], [4.758, 7.742, 8.436], [7.536, 5.635, 14.051], [1.005, 0.587, 10.279], [4.787, 2.527, 10.331], [8.992, 9.442, 17.459], [0.358, 5.767, 6.037], [9.908, 2.621, 9.989], [0.873, 8.574, 10.439], [5.62, 6.753, 7.499], [9.351, 6.058, 8.562], [1.448, 6.043, 10.045], [9.028, 5.017, 9.727], [4.083, 9.208, 6.022], [3.661, 4.82, 10.277], [1.246, 7.175, 11.215], [9.804, 0.37, 7.256], [9.522, 7.469, 9.27], [4.896, 7.964, 5.297], [0.142, 5.61, 7.658], [4.504, 1.344, 8.02], [5.923, 0.287, 10.069], [2.653, 0.551, 14.633], [0.369, 1.413, 7.96], [4.37, 0.25, 5.598], [10.455, 5.386, 13.099], [9.456, 5.36, 5.301], [2.543, 7.168, 12.244], [3.315, 7.041, 8.603], [5.629, 4.46, 15.179], [5.519, 1.606, 9.214], [8.207, 6.273, 7.448], [3.06, 4.377, 6.356], [7.349, 2.369, 7.045], [3.924, 9.647, 15.672], [9.703, 4.926, 23.301], [6.207, 7.733, 23.357], [8.021, 10.006, 19.165], [0.957, 8.884, 22.926], [9.705, 10.176, 23.302], [7.954, 3.634, 22.93], [7.16, 6.864, 13.154], [0.955, 7.414, 21.535], [0.954, 4.89, 21.343], [2.704, 4.926, 23.297], [1.639, 10.105, 12.618], [0.965, 0.525, 17.678], [2.705, 1.05, 21.827], [9.731, 0.852, 19.664], [7.957, 8.883, 22.93], [6.202, 2.484, 23.358], [6.204, 1.047, 21.832], [0.955, 3.634, 22.925], [7.953, 2.163, 21.544], [6.538, 3.849, 18.839], [2.706, 6.3, 21.827], [8.021, 5.338, 19.154], [4.464, 10.14, 21.344], [6.286, 8.959, 18.736], [2.706, 7.736, 23.352], [4.46, 4.89, 21.345], [4.456, 3.634, 22.927], [0.893, 7.984, 17.801], [2.65, 5.751, 19.618], [0.731, 9.638, 19.275], [7.956, 7.413, 21.541], [8.17, 6.817, 17.676], [4.306, 0.638, 17.424], [7.954, 4.887, 21.347], [2.759, 7.125, 18.077], [2.924, 6.676, 14.12], [2.595, 1.802, 17.952], [4.458, 7.414, 21.539], [9.703, 1.048, 21.83], [2.009, 7.051, 16.029], [1.16, 2.809, 18.929], [5.626, 10.462, 15.119], [6.209, 6.176, 19.708], [7.954, 10.138, 21.347], [5.996, 2.152, 17.922], [6.204, 4.924, 23.304], [9.567, 8.833, 19.81], [4.398, 5.949, 17.65], [1.197, 5.002, 17.346], [0.954, 10.139, 21.343], [9.826, 1.993, 17.927], [9.708, 7.736, 23.353], [4.446, 9.88, 19.2], [4.459, 8.884, 22.928], [0.953, 2.163, 21.536], [0.689, 4.689, 19.267], [-0.021, 3.132, 16.388], [6.039, 0.859, 19.638], [9.789, 6.072, 19.764], [6.206, 6.298, 21.831], [4.456, 2.165, 21.538], [9.704, 6.299, 21.829], [6.206, 10.174, 23.306], [2.706, 10.177, 23.296], [9.318, 3.79, 18.787], [2.703, 2.486, 23.351], [2.706, 8.608, 19.495], [4.697, 4.803, 19.25], [2.828, 0.718, 19.68], [9.706, 2.486, 23.354], [6.861, 0.875, 13.354], [10.113, 7.566, 15.851], [2.328, 3.123, 16.293], [6.595, 4.246, 13.808], [4.126, 3.006, 18.652], [2.451, 8.799, 14.419], [0.797, 7.531, 16.488], [5.833, 1.001, 14.21], [6.64, 8.864, 13.702], [7.876, 1.368, 17.783], [2.932, 2.84, 13.993], [5.984, 7.391, 17.01], [7.556, 8.286, 15.68], [1.148, 3.808, 16.601], [4.047, 8.616, 17.425], [6.08, 2.728, 12.23], [4.944, 2.031, 14.12], [2.187, 10.014, 13.836], [5.733, 3.292, 16.27], [4.768, 7.927, 14.98], [1.383, 5.242, 13.926]]}, "notes_on_the_results": {"known_limit": "Where our DFT code holds a lanthanide's 4f shell in the core, it uses pslibrary's PAW files with an added f projector. That projector was set by agreement with VASP, so a repeat in VASP isn't wholly independent. "}, "run_times": ["melt and quench of 2 cells with the learned potential PET-MAD, 64 runs (164 atoms): 2,063 to 5,415 s each on 4 vCPUs (AMD EPYC, Intel Xeon).", "r²SCAN relaxation in our DFT code, 128 runs (164 atoms): 121 to 945 s each on 16 vCPUs (AMD EPYC, Intel Xeon).", "HSE06 single point in our DFT code, 4 runs (164 atoms): 488 to 1,310 s each on 16 vCPUs (AMD EPYC, Intel Xeon)."]}